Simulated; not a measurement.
{"formula": "La4AuAl", "space_group": "P2_1/m", "property": "relaxed structure and formation energy", "method": {"name": "r²SCAN", "program": "our DFT code", "known_error": "On alloys and other crystals with few anions or none in our tests, it missed measured formation enthalpies by 0.05 eV per atom and volumes by 1.5% on average. Its competing phases and elements may have used any of our builds. Put on one zero, their energies agreed within 0.13 meV per atom in nine of ten, but about one magnetic run in fifty ended in another state."}, "notes": ["A learned potential took the relaxation's first steps, and DFT finished it. No distortion of lower symmetry was looked for, except any that an order of spins or orbitals brings, so the crystal may be unstable against one.", "The values with spin–orbit coupling rest on a further run, with no atom moved. All the others leave it out. In our tests on six compounds, our DFT code and VASP differed by 0.01 eV per atom on average in the coupling's effect on the formation energy.", "The hull is built from a list of measured and predicted phases of these elements, in the same method. Most of those were relaxed by a learned potential and then loosely by DFT, which in a few left the potential's cell as it was.", "In our tests the cohesive energies of 22 transition metals missed by 0.4 eV per atom on average, and a compound carries its elements' errors in proportion.", "The states at the Fermi level are averaged over about 0.1 eV.", "A label such as La1 counts that element's sites, in the structure's order.", "The formation energy is relative to double hcp La, fcc Au and fcc Al.", "Our list of phases has no other structure of this formula, so none was compared."], "values": {"formation_energy_eV_per_atom": -0.438, "energy_above_hull_meV_per_atom": 42, "cohesive_energy_eV_per_atom": 4.23, "band_gap_eV": 0.0, "states_at_fermi_level_per_eV_per_atom": 1.02, "unenhanced_sommerfeld_coefficient_mJ_per_K2_per_mol_of_atoms": 2.4, "density_g_per_cm3": 7.1, "volume_Å3_per_atom": 30.39, "magnetic_order": "none", "formation_energy_with_spin_orbit_eV_per_atom": -0.448, "band_gap_with_spin_orbit_eV": 0.0, "states_at_fermi_level_with_spin_orbit_per_eV_per_atom": 1.03, "dimensions_of_bonding": 3, "is_polar": false, "nearest_neighbours_Å": {"La–Au": 2.92, "La–Al": 3.24}, "neighbours": {"La1": "4 Au (1 at 2.92, 1 at 3.00 and 2 at 3.72 Å), 1 Al at 3.24 Å and 6 La (2 at 3.62, 2 at 3.83 and 2 at 4.02 Å)", "La2": "1 Au at 3.12 Å, 4 Al (1 at 3.27, 1 at 3.35 and 2 at 3.65 Å) and 6 La (2 at 3.46, 2 at 3.49 and 2 at 3.54 Å)", "La3": "2 Au at 3.30 and 3.53 Å, 8 La at 3.34 to 4.02 Å and 3 Al (2 at 3.37 and 1 at 3.52 Å)", "Au": "9 La at 2.92 to 3.72 Å", "Al": "11 La at 3.24 to 3.65 Å"}, "lowest_mixture_of_other_formulas": [{"formula": "La2Au", "space_group": "Pnma", "share_of_atoms": 0.5, "formation_energy_eV_per_atom": -0.632, "structure_is_from": "the Materials Project"}, {"formula": "La3Al", "space_group": "P6_3/mmc", "share_of_atoms": 0.333, "formation_energy_eV_per_atom": -0.259, "structure_is_from": "the Materials Project"}, {"formula": "LaAl", "space_group": "Cmcm", "share_of_atoms": 0.167, "formation_energy_eV_per_atom": -0.466, "structure_is_from": "the Materials Project"}], "energy_above_that_mixture_meV_per_atom": 42}, "structure": {"cell": {"a": 5.522, "b": 7.277, "c": 9.155, "beta": 97.58}, "sites": [["La", "2e", 0.1875, 0.25, 0.0589], ["La", "2e", 0.7852, 0.25, 0.6162], ["La", "4f", 0.3134, 0.5202, 0.7176], ["Au", "2e", 0.6698, 0.25, 0.9413], ["Al", "2e", 0.2331, 0.25, 0.4156]], "relaxed_in": "r²SCAN", "before_relaxation": {"source": "a calculated one from the Alexandria database", "space_group": "P2_1/m", "cell": {"a": 5.534, "b": 7.209, "c": 9.176, "beta": 97.51}, "sites": [["La", "2e", 0.1866, 0.25, 0.0627], ["La", "2e", 0.786, 0.25, 0.6164], ["La", "4f", 0.3103, 0.5196, 0.7164], ["Au", "2e", 0.6675, 0.25, 0.9419], ["Al", "2e", 0.2343, 0.25, 0.4167]]}}, "notes_on_the_results": {"notes": ["No lower state came from starting with parallel or opposed spins. The relaxation ended with a net 0.19 μB in its cell of 12 atoms, which counts as only a trace, so the final run had no spin."]}, "run_times": {"relaxation_and_ground_state": ["The learned potential PET-MAD, first guess at the structure, which DFT may not use (12 atoms): 11 s on 4 vCPUs (AMD EPYC).", "Our DFT code, r²SCAN single point, 2 runs (12 atoms): 20 s (90 k-points, light settings) and 38 s (30 k-points, spin-polarised) on 4 vCPUs (AMD EPYC).", "Our DFT code, r²SCAN single point, 18 runs (12 atoms): from 16 s to 37 s (both of those: 90 k-points, spin-polarised, light settings) on 16 vCPUs (AMD EPYC), summing to 7.3 min.", "Our DFT code, r²SCAN relaxation, 2 runs (12 atoms, 112 k-points, spin-polarised, 6 steps): 1.8 to 1.9 min each on 16 vCPUs (AMD EPYC).", "Our DFT code, r²SCAN single point with band energies (12 atoms, 126 k-points, bands at 216 k-points): 25 s on 16 vCPUs (AMD EPYC).", "Our DFT code, r²SCAN single point with density of states (12 atoms, 60 k-points, 480-point k-mesh for the density of states): 26 s on 16 vCPUs (AMD EPYC).", "Our DFT code, r²SCAN+SOC single point with density of states (12 atoms, 60 k-points, 480-point k-mesh for the density of states): 95 s on 16 vCPUs (AMD EPYC).", "Together these used 3.7 vCPU-hours."]}}